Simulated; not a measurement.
{"formula": "Ba2NiCuAs2", "space_group": "P-6m2", "property": "magnetocrystalline anisotropy and orbital moments", "method": {"name": "r²SCAN with spin–orbit coupling, by second variation with a local stand-in for r²SCAN's exchange–correlation kernel in the spins' response", "program": "dft", "known_error": "On 20 ferromagnetic metals in our tests, given their measured structures and orders, it had the measured easy direction for 15 and the anisotropy constant within a factor of two for 10, but another order can reverse its sign."}, "notes": ["Orbital moments are means over a site's atoms, within atomic spheres, in second variation, and positive where parallel to the atom's spin.", "The finest k-mesh has 8,748 points, with 90 empty bands and a smearing of 0.1 eV.", "The anisotropy is for 0 K, and includes the dipolar energy. We haven't tested the orbital moments against measurements."], "caution": "Some of these results are doubtful; see the notes after them.", "structure": {"cell": {"a": 4.223, "c": 9.527}, "sites": [["Ba", "2g", 0, 0, 0.244], ["Ni", "1c", "1/3", "2/3", 0], ["Cu", "1f", "2/3", "1/3", 0.5], ["As", "1d", "1/3", "2/3", 0.5], ["As", "1e", "2/3", "1/3", 0]], "relaxed_in": "r²SCAN", "starting_structure": "a calculated one from the Open Quantum Materials Database"}, "values": {"anisotropy_constant_MJ_per_m3": 0.051, "anisotropy_energy_meV_per_magnetic_atom": 0.046, "easy_axis": "c", "direction_is_clear_of_the_k_point_error": false, "orbital_moments_μB": {"spins along c": {"Ni": 0.02}, "spins along a": {"Ni": 0.014}}}, "ground_state": {"method": "r²SCAN", "program": "dft", "energy_above_hull_meV_per_atom": 44, "magnetic_order": "ferromagnetic", "kind_of_order_is_decided_in_this_method": false}, "notes_on_the_results": {"notes": ["Spin–orbit coupling is added to the collinear state by second variation. In r²SCAN the spin moments within atomic spheres are Ni 0.12 μB.", "The easy axis comes out as c. Spins at right angles to it, along a, cost 0.046 meV per magnetic atom more, so K = 0.051 MJ/m³, to within about 0.133 from the k-points and their smearing. K is too near its error, so which direction is easier isn't settled.", "In meV per magnetic atom, the energy along a less that along c is made of +0.047 from spin–orbit coupling in second variation and +0.000 from the dipolar fields of every atom's moment (without a sample's shape). Half the change in each element's spin–orbit energy is Ba −0.008, Ni +0.053, Cu +0.000, As −0.005. That splits what two elements cause together equally between them, and would add up to the first part if second order were exact.", "The DFT code's own check of how the spins respond is poor here, so second variation may be far off a self-consistent result.", "The remaining notes are on the crystal's structure and ground state.", "The magnetic order is undecided, since the lowest states are too close to rank with confidence. DFT often gives a metal weak moments that the real one lacks, so this one's may not be real."]}, "run_times": {"this_property": ["r²SCAN single point with force-theorem magnetic anisotropy (6 atoms, 324 k-points, spin-polarised): 1.7 min on 4 vCPUs (AMD EPYC).", "r²SCAN single point with force-theorem magnetic anisotropy, 2 runs (6 atoms, 324 k-points, spin-polarised): 81 s (2,592-point k-mesh for the non-self-consistent bands) and 3.3 min (8,748-point k-mesh for the non-self-consistent bands) on 16 vCPUs (AMD EPYC).", "pymatgen, Ewald sums of magnetic dipoles: 1 s on 4 vCPUs (AMD EPYC).", "Together these used 81 vCPU-minutes."]}}